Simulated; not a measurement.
{"formula": "ScHf2Rh5", "space_group": "Pbam", "property": "electric field gradients and quadrupole couplings", "method": {"name": "r²SCAN", "program": "dft", "known_error": "In our tests on 74 crystals, 83 quadrupole couplings of various elements lay typically 10% from the measured ones, and within 25% four times in five, though small ones can be far off."}, "notes": ["The gradients are for atoms at rest. Vzz is the tensor's principal value of largest size. A coupling is the size of eQVzz/h, for the isotope's tabulated quadrupole moment Q (Stone, IAEA, INDC(NDS)-0833, 2021). A site's number counts its element's sites in the structure's order.", "Spin–orbit coupling is left out, which can move the gradients at and beside Hf. In our tests it moved some heavy elements' by next to nothing, and Bi's in Bi₂Se₃ by over half."], "caution": "Some of these results are doubtful; see the notes after them.", "values": {"sites": {"Sc": {"Vzz_1e21_V_per_m2": -1.42, "asymmetry": 0.54, "Vzz_axis": "along c", "isotope": "45Sc", "quadrupole_coupling_size_MHz": 7.55, "highest_NQR_line_MHz": 1.57}, "Hf": {"Vzz_1e21_V_per_m2": -2.42, "asymmetry": 0.59, "isotope": "177Hf", "quadrupole_coupling_size_MHz": 198, "highest_NQR_line_MHz": 40.8}, "Rh1": {"Vzz_1e21_V_per_m2": -6.44, "asymmetry": 0.72}, "Rh2": {"Vzz_1e21_V_per_m2": -6.89, "asymmetry": 0.29}, "Rh3": {"Vzz_1e21_V_per_m2": -4.52, "asymmetry": 0.31}}}, "structure": {"cell": {"a": 5.542, "b": 10.837, "c": 4.232}, "sites": [["Sc", "2a", 0, 0, 0], ["Hf", "4h", 0.1584, 0.3556, 0.5], ["Rh", "2c", 0, 0.5, 0], ["Rh", "4g", 0.0949, 0.7541, 0], ["Rh", "4h", 0.182, 0.1086, 0.5]], "relaxed_in": "r²SCAN", "starting_structure": "a guess, made by putting other elements into another crystal's structure, and relaxing or resizing it with learned potentials"}, "ground_state": {"method": "r²SCAN", "program": "dft", "energy_above_hull_meV_per_atom": 18, "magnetic_order": "none"}, "notes_on_the_results": {"notes": ["At Hf, Rh1, Rh2 and Rh3, a coarser mesh of k-points may change the gradient by up to a quarter, or by 0.04 × 10²¹ V/m² where it is small."]}, "run_times": {"this_property": ["r²SCAN single point with electric field gradients, 2 runs (16 atoms): 11 s (378 k-points) and 46 s (704 k-points) on 16 vCPUs."]}}